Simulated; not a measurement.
{"formula": "C16H20Br4CdN6O8", "space_group": "P-1", "property": "band gap under pressure", "method": {"name": "r²SCAN+rVV10, from cells of slightly less and more volume with the shape and atoms relaxed, at 0 K", "program": "dft", "known_error": "In our tests of r²SCAN on nine mostly stiff crystals without moments, the gap's dE/d ln V was on average 1.0 eV from the measured one and its dE/dP 7 meV per GPa, though a soft crystal's error per GPa can be many times that."}, "notes": ["Its molecules, chains or layers are only weakly bound to one another, so the modulus, and any slope per GPa, is rough.", "The remaining notes are on the crystal's structure and ground state.", "The gap in r²SCAN+rVV10 is typically 20 to 30% too narrow, by our tests."], "caution": "Some of these results are doubtful; see the notes after them.", "values": {"gap_slope_with_pressure_meV_per_GPa": 27.2, "gap_slope_with_log_volume_eV": -0.44, "least_direct_gap_slope_with_log_volume_eV": -0.44, "hydrostatic_bulk_modulus_GPa": 16.0}, "structure": {"cell": {"a": 8.553, "b": 9.072, "c": 9.118, "alpha": 74.34, "beta": 83.51, "gamma": 62.53}, "sites": [["Cd", "1a", 0, 0, 0], ["C", "2i", 0.1753, 0.7558, 0.3341], ["C", "2i", 0.1816, 0.2489, 0.8166], ["C", "2i", 0.2666, 0.1625, 0.0463], ["C", "2i", 0.3417, 0.6226, 0.4238], ["C", "2i", 0.3924, 0.4486, 0.446], ["C", "2i", 0.427, 0.4863, 0.9739], ["C", "2i", 0.4494, 0.673, 0.4794], ["C", "2i", 0.4711, 0.2974, 0.0202], ["O", "2i", 0.0355, 0.8152, 0.4062], ["O", "2i", 0.0467, 0.6856, 0.7101], ["O", "2i", 0.1538, 0.8806, 0.8026], ["O", "2i", 0.1945, 0.7939, 0.1928], ["N", "2i", 0.1662, 0.1504, 0.9531], ["N", "2i", 0.2846, 0.3202, 0.8209], ["N", "2i", 0.3376, 0.2636, 0.969], ["H", "2i", 0.0463, 0.7304, 0.5986], ["H", "2i", 0.1171, 0.8018, 0.7764], ["H", "2i", 0.1098, 0.9817, 0.7161], ["H", "2i", 0.1379, 0.5673, 0.732], ["H", "2i", 0.1168, 0.2675, 0.7135], ["H", "2i", 0.2888, 0.101, 0.1662], ["H", "2i", 0.3013, 0.5611, 0.023], ["H", "2i", 0.4122, 0.5317, 0.8499], ["H", "2i", 0.4046, 0.7758, 0.0302], ["H", "2i", 0.4826, 0.2472, 0.1435], ["Br", "2i", 0.2358, 0.3849, 0.3786], ["Br", "2i", 0.3754, 0.9094, 0.4529]], "relaxed_in": "r²SCAN+rVV10", "starting_structure": "a measured one from the Crystallography Open Database"}, "ground_state": {"method": "r²SCAN+rVV10", "program": "dft", "energy_above_hull_meV_per_atom": 267, "band_gap_eV": 3.93, "magnetic_order": "none"}, "notes_on_the_results": {"notes": ["With 2% less and more volume (steps of 0.02 in ln V), and the shape and atoms relaxed, the pressure changes by +0.35 and −0.29 GPa, which is a bulk modulus of 16.0 GPa. Each 1% of volume changes a by 0.11%, b by 0.31% and c by 0.43%, and the angles too.", "The r²SCAN+rVV10 gap changes by +9 meV when squeezed and by −9 meV when stretched, so dE/d ln V is −0.44 eV and dE/dP is 27.2 meV per GPa.", "The gap stays direct, so the least direct gap has nearly the same slope.", "A slope of under 1 eV in the volume is within the method's error, so even its sign is unsure."]}, "run_times": {"this_property": ["r²SCAN+rVV10 relaxation in a fixed cell, 11 runs (55 atoms, 64 k-points): from 35 s (1 step) to 2.5 min (10 steps) on 16 vCPUs, summing to 16 min.", "r²SCAN+rVV10 single point with band energies, 3 runs (55 atoms): from 19 s (3×3×3 k-mesh, bands at 52 k-points) to 21 s (18 k-points, bands at 40 k-points) on 16 vCPUs (AMD EPYC), summing to 61 s.", "Together these used 4.6 vCPU-hours."]}}